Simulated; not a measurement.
{"material": "amorphous SiO₂/largely crystalline HfO₂ with an oxide layer of 75% Ge and 25% Sc", "family": "dipole layers between amorphous silica and largely crystalline hafnia", "design": {"dopant": "Ge", "codopant": "Sc", "share": 25}, "added_cations_1e14_per_cm2": {"Ge": 5.44, "Sc": 1.81}, "method": "Learned potentials made this structure. NEP89 quenched the two films, and PET-MAD relaxed them, and then, with every mass set to 25 u, melted the middle of the stack at 5000 K, held it at 3200 K for 4.5 ps, cooled it to 1400 K in 9 ps and then to 100 K, and relaxed it. r²SCAN at 500 eV (PAW, Γ point, dipole correction) then relaxed it for up to 12 steps, towards 0.12 eV/Å. Atoms tagged 0 stayed where the potentials put them, and those tagged 2 moved as one body. The undoped stacks' and crystalline oxides' values were calculated beforehand in the DFT code, with the same PAW files. A threshold shift is the vacuum step of a blank, which is the same stack with a layer of HfO₂, less this stack's.", "check_against_measurements": "This method missed its check: for six elements, differences between mean shifts were 0.32 V off, where 0.25 was allowed and predicting no change gives 0.44. That supports a large change's direction, and not its size. The other quantities are unchecked. No measured shift was compared for Ge. Measured with Sc alone, in other stacks: −0.05 V for a whole film of its oxide, with fixed charge taken out (Adachi et al., ECS Transactions 11(4), 157, 2007).", "limits": "There is no silicon channel, gate metal or fixed charge, and the layer was put at the interface by hand. The potentials have no explicit long-range electrostatics. PET-MAD's energies favour large dipoles more than r²SCAN's do, so it probably exaggerates differences between layers. The slab's free faces can set its gap. The melt's height is fixed by an assumed volume for each oxide, which the added thickness mostly repeats.", "note": "This is one small glass. Its step scatters from glass to glass by 0.6 to 1.2 V, depending on the layer, so only the mean of many is a prediction. A state's shares are as the DFT code divides it among the atoms, and another division would give other shares.", "zero_of_the_shifts": "The blank only adds HfO₂ to HfO₂, which should shift nothing, yet its vacuum step lies 0.26 ± 0.05 V from that of the stack with no layer, for an unknown cause. So the zero of these shifts is unsure by about that much, and those from the blank were mostly more negative than the measured ones. This layer's mean shift is negative from the blank and positive from the stack with no layer, so the calculation doesn't show which way it moves a threshold.", "threshold_shift_of_all_cells_V": {"mean": -0.176, "standard_error": 0.079, "cells": 125, "mean_from_the_stack_with_no_layer": 0.093}, "r2SCAN": {"vacuum_step_hafnia_less_silica_eV": -1.447, "slab_gap_eV": 3.772, "highest_filled_state_shares": {"O": 0.95, "Si": 0.0, "Hf": 0.05, "Ge": 0.0, "Sc": 0.0}, "lowest_empty_state_shares": {"O": 0.43, "Si": 0.0, "Hf": 0.45, "Ge": 0.1, "Sc": 0.02}, "threshold_shift_V": 0.03, "largest_force_left_eV_per_angstrom": 0.103, "dopants": {"Ge": {"effective_coordination_number": 4.22, "oxygen_bond_angstrom": 1.773, "share_of_its_oxygens_on_Si": 0.33, "share_of_its_oxygens_on_Hf": 0.58}, "Sc": {"effective_coordination_number": 5.24, "oxygen_bond_angstrom": 2.098, "share_of_its_oxygens_on_Si": 0.18, "share_of_its_oxygens_on_Hf": 0.73}}, "Si_O_Si_bridges": 42, "oxygens_on_one_Si": 12, "O_O_bonds": 0}, "structure_from_the_learned_potentials": {"cell_angstrom": [10.5, 10.5, 29.0], "elements": "O O O O O O Si O O O O O Si Si O O Si O O Si O O Si Si O O O Si O Si Si O O O O O Si O O O Si O O Si Si Si O Si Si Si Si Si O O Si Si O O O O O Si O O Si O O O O O O O Hf O Hf Hf O Hf Hf Hf O Hf O O O O O O O Hf Hf O Hf Hf O O O O Hf O O O Hf O O O O Hf O O O O O Hf O O O Hf Hf Hf O Hf O O O Hf Hf O O O O O O O O O O Hf Hf O O O Hf O Ge O Ge Ge Sc O O O O O O O O O Ge O O Sc O O O Ge Ge", "tags": "11011101000011110100001111110101011001101010001011111001111110011000000121112121222212212121211121221121211211122111211112222122112212222121112211111111111111111111111", "positions_angstrom": [[8.571, 3.718, 11.312], [2.855, 2.894, 15.497], [5.738, 10.232, 6.282], [7.422, 9.962, 15.06], [3.657, 8.026, 13.5], [4.341, 0.789, 10.865], [6.43, 6.566, 7.511], [10.049, 5.295, 12.875], [1.25, 0.537, 7.395], [0.655, 1.933, 5.275], [3.642, 8.702, 6.72], [6.142, 5.999, 9.032], [5.111, 1.556, 12.11], [5.145, 6.897, 10.037], [10.056, 1.349, 9.066], [6.719, 9.177, 17.775], [0.728, 7.141, 7.912], [2.243, 1.803, 9.469], [9.621, 7.134, 5.365], [8.644, 1.46, 8.25], [10.139, 5.967, 7.669], [3.02, 0.403, 5.602], [3.114, 6.993, 12.338], [9.315, 10.241, 11.752], [6.633, 7.631, 13.258], [8.491, 1.046, 11.271], [8.106, 6.353, 11.506], [2.65, 8.456, 14.698], [0.461, 9.756, 5.17], [6.562, 0.81, 14.72], [0.999, 1.764, 8.432], [2.016, 7.886, 11.595], [2.16, 6.698, 7.259], [0.868, 7.549, 9.453], [6.195, 2.534, 11.374], [4.944, 6.432, 6.796], [1.363, 0.512, 5.779], [7.712, 2.405, 9.193], [8.306, 9.0, 11.791], [7.773, 0.113, 8.024], [3.323, 0.558, 9.603], [8.379, 9.39, 5.853], [5.46, 3.863, 15.372], [7.14, 9.61, 6.91], [4.124, 10.233, 6.66], [3.674, 7.267, 7.431], [3.93, 2.156, 13.066], [10.28, 2.947, 6.26], [1.33, 8.742, 10.441], [7.32, 7.746, 11.811], [0.556, 10.362, 14.24], [7.73, 2.423, 10.818], [7.464, 4.679, 13.431], [0.056, 8.493, 7.316], [9.87, 8.713, 5.863], [2.578, 2.328, 13.968], [0.111, 9.705, 10.925], [2.457, 9.719, 9.829], [2.362, 5.779, 13.079], [1.249, 8.929, 14.008], [9.841, 0.124, 13.244], [9.252, 5.818, 6.313], [8.962, 2.128, 6.798], [6.17, 7.98, 10.683], [8.565, 5.006, 12.291], [9.746, 4.379, 5.669], [3.961, 7.389, 9.026], [6.796, 8.162, 7.574], [7.65, 5.815, 6.718], [4.055, 0.388, 8.153], [0.745, 3.134, 7.575], [1.747, 0.941, 14.167], [5.229, 6.642, 22.3], [6.917, 3.112, 18.13], [4.781, 9.717, 17.027], [7.0, 4.213, 19.758], [5.229, 2.758, 23.773], [6.696, 7.933, 19.546], [3.479, 4.054, 23.403], [1.333, 3.861, 17.057], [1.729, 2.759, 23.776], [6.98, 9.305, 23.401], [10.479, 0.275, 22.015], [6.979, 2.804, 21.819], [8.497, 7.892, 15.598], [5.232, 8.01, 23.771], [5.229, 10.451, 23.825], [1.176, 4.125, 19.462], [3.477, 2.804, 21.818], [1.43, 10.404, 17.355], [3.479, 9.305, 23.401], [9.18, 8.086, 17.954], [6.977, 4.054, 23.403], [10.389, 2.166, 19.494], [3.916, 7.858, 17.894], [3.56, 3.317, 18.345], [3.479, 0.276, 22.012], [8.601, 1.462, 20.155], [8.727, 6.641, 22.301], [10.483, 8.055, 21.815], [2.116, 6.631, 20.127], [10.343, 5.509, 17.729], [10.48, 9.302, 23.402], [1.713, 1.547, 20.213], [3.48, 5.527, 22.014], [10.313, 0.001, 18.544], [5.147, 1.075, 17.948], [1.729, 6.64, 22.299], [3.152, 10.269, 18.482], [8.262, 4.335, 16.177], [2.635, 5.474, 17.68], [8.73, 8.009, 23.772], [8.729, 10.451, 23.83], [6.903, 0.477, 19.304], [5.118, 4.346, 20.174], [2.898, 9.589, 15.898], [10.48, 2.802, 21.821], [8.691, 9.614, 16.768], [10.24, 8.709, 19.705], [3.608, 1.603, 19.373], [9.864, 2.794, 17.534], [5.23, 1.391, 22.301], [3.48, 8.054, 21.816], [1.729, 5.2, 23.826], [5.229, 5.2, 23.828], [3.358, 5.041, 19.661], [1.729, 1.391, 22.303], [8.73, 2.76, 23.776], [9.103, 4.018, 19.883], [5.39, 1.534, 20.284], [8.726, 5.2, 23.829], [6.978, 5.527, 22.014], [1.271, 8.292, 17.924], [6.983, 8.055, 21.816], [1.729, 8.009, 23.77], [6.982, 0.279, 22.013], [1.73, 10.45, 23.829], [3.315, 8.515, 19.829], [10.478, 4.054, 23.405], [5.313, 9.425, 19.789], [4.947, 6.886, 20.176], [9.413, 6.724, 20.118], [8.731, 1.392, 22.304], [10.477, 5.527, 22.015], [8.17, 2.626, 16.894], [2.327, 7.087, 15.521], [10.262, 5.291, 19.488], [1.032, 4.812, 13.634], [8.521, 6.347, 17.053], [5.159, 0.824, 15.557], [1.608, 1.849, 17.633], [10.467, 10.333, 15.802], [0.765, 4.645, 15.352], [7.212, 6.02, 18.769], [1.569, 9.27, 20.308], [1.542, 3.234, 13.116], [8.17, 9.359, 19.948], [5.291, 8.52, 15.55], [2.424, 7.155, 17.236], [6.117, 0.76, 13.146], [7.533, 2.058, 15.246], [4.638, 2.618, 16.543], [7.969, 0.887, 17.536], [6.707, 6.297, 15.742], [4.278, 6.391, 11.346], [6.912, 4.686, 15.059], [6.81, 7.972, 14.94]]}, "structure_after_r2SCAN": {"cell_angstrom": [10.5, 10.5, 29.0], "elements": "O O O O O O Si O O O O O Si Si O O Si O O Si O O Si Si O O O Si O Si Si O O O O O Si O O O Si O O Si Si Si O Si Si Si Si Si O O Si Si O O O O O Si O O Si O O O O O O O Hf O Hf Hf O Hf Hf Hf O Hf O O O O O O O Hf Hf O Hf Hf O O O O Hf O O O Hf O O O O Hf O O O O O Hf O O O Hf Hf Hf O Hf O O O Hf Hf O O O O O O O O O O Hf Hf O O O Hf O Ge O Ge Ge Sc O O O O O O O O O Ge O O Sc O O O Ge Ge", "tags": "11011101000011110100001111110101011001101010001011111001111110011000000121112121222212212121211121221121211211122111211112222122112212222121112211111111111111111111111", "positions_angstrom": [[8.617, 3.539, 11.313], [2.831, 2.539, 15.474], [5.738, 10.232, 6.282], [7.457, 9.62, 14.998], [3.65, 7.765, 13.49], [4.328, 0.658, 10.835], [6.43, 6.566, 7.511], [10.015, 5.095, 12.932], [1.25, 0.537, 7.395], [0.655, 1.933, 5.275], [3.642, 8.702, 6.72], [6.142, 5.999, 9.032], [5.129, 1.339, 12.094], [5.128, 6.847, 10.03], [10.056, 1.351, 9.063], [6.738, 8.893, 17.71], [0.728, 7.141, 7.912], [2.238, 1.773, 9.476], [9.621, 7.134, 5.365], [8.644, 1.46, 8.25], [10.139, 5.967, 7.669], [3.02, 0.403, 5.602], [3.101, 6.809, 12.271], [9.322, 10.091, 11.744], [6.687, 7.411, 13.216], [8.491, 0.881, 11.242], [8.128, 6.178, 11.446], [2.589, 8.157, 14.644], [0.461, 9.756, 5.17], [6.572, 0.447, 14.625], [0.999, 1.764, 8.432], [2.116, 7.832, 11.535], [2.16, 6.698, 7.259], [0.84, 7.495, 9.462], [6.219, 2.35, 11.425], [4.944, 6.432, 6.796], [1.363, 0.512, 5.779], [7.688, 2.353, 9.21], [8.363, 8.814, 11.736], [7.773, 0.113, 8.024], [3.297, 0.507, 9.582], [8.379, 9.39, 5.853], [5.429, 3.584, 15.276], [7.14, 9.61, 6.91], [4.124, 10.233, 6.66], [3.674, 7.267, 7.431], [3.97, 1.931, 13.08], [10.28, 2.947, 6.26], [1.355, 8.68, 10.426], [7.356, 7.577, 11.77], [0.556, 10.107, 14.204], [7.74, 2.272, 10.831], [7.404, 4.504, 13.34], [0.056, 8.493, 7.316], [9.87, 8.713, 5.863], [2.576, 2.054, 13.917], [0.154, 9.638, 10.941], [2.426, 9.668, 9.744], [2.278, 5.583, 12.908], [1.196, 8.647, 13.956], [9.809, -0.07, 13.26], [9.252, 5.818, 6.313], [8.962, 2.128, 6.798], [6.159, 7.897, 10.713], [8.564, 4.839, 12.264], [9.746, 4.379, 5.669], [3.961, 7.389, 9.026], [6.796, 8.162, 7.574], [7.65, 5.815, 6.718], [4.055, 0.388, 8.153], [0.745, 3.134, 7.575], [1.776, 0.642, 14.024], [5.258, 6.153, 22.177], [6.902, 2.743, 17.978], [4.78, 9.395, 16.924], [7.019, 3.773, 19.652], [5.258, 2.269, 23.65], [6.905, 7.527, 19.376], [3.508, 3.565, 23.28], [1.383, 3.47, 16.982], [1.758, 2.27, 23.652], [7.009, 8.816, 23.278], [10.508, -0.214, 21.892], [7.008, 2.316, 21.696], [8.588, 7.573, 15.543], [5.26, 7.522, 23.648], [5.258, 9.962, 23.702], [1.125, 3.653, 19.306], [3.506, 2.315, 21.695], [1.452, 9.995, 17.376], [3.508, 8.816, 23.278], [8.908, 7.645, 17.999], [7.006, 3.566, 23.28], [10.409, 1.771, 19.37], [3.772, 7.501, 17.81], [3.575, 3.01, 18.183], [3.508, -0.212, 21.888], [8.607, 1.054, 20.033], [8.756, 6.152, 22.178], [10.512, 7.566, 21.691], [2.096, 6.171, 20.035], [10.331, 5.142, 17.662], [10.508, 8.813, 23.279], [1.719, 1.089, 20.105], [3.509, 5.038, 21.891], [10.232, -0.475, 18.411], [5.123, 0.753, 17.848], [1.758, 6.152, 22.176], [3.218, 9.908, 18.445], [8.255, 3.966, 16.041], [2.597, 5.116, 17.566], [8.758, 7.521, 23.649], [8.758, 9.962, 23.707], [6.92, 0.072, 19.215], [5.13, 3.824, 20.096], [2.871, 9.27, 15.851], [10.509, 2.313, 21.698], [8.745, 9.262, 16.74], [10.241, 8.253, 19.616], [3.606, 1.32, 19.274], [9.868, 2.406, 17.407], [5.259, 0.902, 22.177], [3.509, 7.565, 21.693], [1.758, 4.711, 23.703], [5.258, 4.712, 23.704], [3.552, 4.819, 19.483], [1.758, 0.902, 22.18], [8.759, 2.271, 23.653], [9.1, 3.588, 19.803], [5.39, 1.058, 20.175], [8.754, 4.711, 23.706], [7.007, 5.038, 21.89], [1.028, 7.865, 17.697], [7.012, 7.566, 21.692], [1.758, 7.52, 23.647], [7.01, -0.21, 21.89], [1.759, 9.961, 23.705], [3.442, 8.166, 19.751], [10.507, 3.566, 23.282], [5.424, 8.945, 19.719], [4.916, 6.395, 19.973], [9.382, 6.274, 20.046], [8.76, 0.903, 22.181], [10.506, 5.038, 21.892], [8.179, 2.26, 16.766], [2.281, 6.769, 15.422], [10.263, 4.852, 19.401], [1.034, 4.583, 13.602], [8.563, 5.94, 16.928], [5.171, 0.451, 15.464], [1.61, 1.445, 17.622], [10.516, 10.069, 15.772], [0.819, 4.376, 15.317], [7.227, 5.553, 18.679], [1.596, 8.808, 20.07], [1.567, 3.006, 13.085], [8.238, 8.971, 19.942], [5.345, 8.153, 15.539], [2.291, 6.778, 17.139], [6.106, 0.428, 13.057], [7.505, 1.711, 15.13], [4.686, 2.281, 16.458], [7.967, 0.532, 17.416], [6.766, 5.996, 15.686], [4.275, 6.229, 11.286], [6.885, 4.395, 14.97], [6.882, 7.68, 14.9]]}, "run_times": ["melt and quench of 2 cells with the learned potential PET-MAD, 64 runs (167 atoms): 2,068 to 11,118 s each on 4 vCPUs (AMD EPYC, Intel Xeon).", "r²SCAN relaxation, 128 runs (167 atoms): 99 to 1,210 s each on 16 vCPUs (AMD EPYC, Intel Xeon).", "HSE06 single point, 4 runs (167 atoms): 429 to 736 s each on 16 vCPUs (AMD EPYC)."]}